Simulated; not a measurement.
{"material": "AlN with Zn on 16.7% of the cation sites and Zr on 16.7% of the cation sites, as a (0001) film at -2% biaxial strain", "series": ["AlN with 8 X on cation sites and 8 Zr on cation sites, in a cell of 48 formula units, as a film at -2% strain: the element X changes", "AlN with 8 Zn on cation sites and 8 X on cation sites, in a cell of 48 formula units, as a film at -2% strain: the element X changes", "AlN with n Zn on cation sites and n Zr on cation sites, in a cell of 48 formula units, as a film at -2% strain: the number n changes", "AlN with 8 Zn on cation sites and 8 Zr on cation sites, in a cell of 48 formula units, as a film: the strain changes"], "method": "Plane-wave PAW DFT in our DFT code, with static nuclei, in a neutral periodic cell of 48 formula units, Al32Zn8Zr8N48. Structures were searched with the learned potential PET-MAD, which also proposed the steps, and relaxed on r²SCAN+rVV10's forces at the k-point (¼, ¼, ¼). Values in r²SCAN, PBEsol and LDA are each relaxed again in that functional, on its own lattice, and HSE06's are single points on the r²SCAN+rVV10 structures. Energies, gaps and charges are taken on four k-points that include Γ, after a search for lower electronic states, which also tries spin in the main method, and in the others if the gap is narrow. A gap is between the last filled and the first empty level there, a defect's included. The smooth cutoff is centred at 570 eV, or 510 eV in HSE06. The film is a bulk cell with no surfaces, whose plane is held at this strain from the same composition's stress-free wurtzite phase (positive is tensile). Its height is free. The cations are in one fixed quasi-random arrangement. Coordinations are Hoppe's effective ones, with their weighted bond lengths. The dopants' and vacancies' sites aren't searched again in the reversed state, so it can differ in energy. Uniform reversal is a climbing elastic band on which the columns of atoms along c are held in step. The atoms are otherwise free. A barrier is its top over the starting state. That top wasn't tested for a second unstable direction, so a lower way may lie beside it. The polarisation is half the charge that a reversal moves along c, by Berry phases. Those phases, and the images' and the reversed state's energies, are at (¼, ¼, ¼). The steepest slope is the field along c at which the band's own path would run downhill throughout. Nothing is relaxed in a field, so it only estimates the intrinsic coercive field. Real films switch by nuclei and moving walls, at lower fields. The free path holds no atoms, and its barrier depends on the cell's size. It was searched with PET-MAD, on which its way between the saddles rests. The other methods have only the saddle that is highest in the main one.", "known_errors": ["The checks against measurements give mean differences, for r²SCAN+rVV10 unless another method is named. Our marks were set beforehand. A value's is in brackets, and changes between compositions or stresses have to be within 50% of their size, with 80% going the right way.", "The polarisation, against the remanent one of AlScN, AlBN, AlYN, AlGdN, GaScN and ZnMgO films: 7% off on 15 values (mark 10%); the changes are 37% off; 6 of 6 go the right way. This met our marks.", "The steepest slope of a uniform reversal's energy against its polarisation, in stress-free cells, against alloy films' coercive fields: 4.0 times as large on 9 values (mark 50%). This missed our marks. In clamped AlScN it's 6 times. Films switch by nuclei and moving walls.", "That slope's relative changes, against those of coercive fields: the changes are 39% off; 12 of 14 go the right way. This met our marks.", "Barriers have no measured values. Other dopants weren't checked, nor the effects of vacancies.", "VASP's r²SCAN+rVV10 differs by 1% on 6 barriers (of 228 meV per formula unit on average).", "In undoped crystals, on 24 barriers (of 409 meV per formula unit on average), the differences from the RPA are 3% for r²SCAN+rVV10, 4% for r²SCAN, 8% for PBEsol, 4% for LDA and 2% for HSE06.", "The free path is searched twice, the second time harder, and the lower sound one is kept. ", "Our DFT code warns that the Berry phases' mesh is coarse, but 2×2×4 k-points changed 7 polarisations by 0.2% at most.", "Another quasi-random arrangement of the dopants changed 12 uniform barriers by 4% on average, and 19 meV per formula unit at most."], "starting_state": {"r²SCAN+rVV10": {"a_A": 3.156, "c_A": 5.15, "c_over_a": 1.632, "mean_u": 0.3794, "least_and_most_buckling_of_a_column_A": [0.41, 0.72], "volume_per_cation_site_A3": 22.21, "by_element": {"Al": {"coordination": 4.0, "bond_A": 1.883, "bader_charge_e": 2.5}, "Zn": {"coordination": 3.9, "bond_A": 2.019, "bader_charge_e": 1.08}, "Zr": {"coordination": 3.9, "bond_A": 2.049, "bader_charge_e": 2.28}, "N": {"coordination": 3.8, "bond_A": 1.921, "bader_charge_e": -2.23}}, "mean_stress_in_the_plane_GPa": -7.3}, "gap_eV": {"r²SCAN+rVV10": 2.1, "HSE06": 2.88}}, "uniform_reversal": {"by the layered hexagonal structure": {"motion": "Each buckled layer flattens, and buckles the other way.", "barrier_meV_per_formula_unit": {"r²SCAN+rVV10": 445.3, "r²SCAN": 445.3, "PBEsol": 408.4, "LDA": 420.7, "HSE06": 441.6}, "polarisation_uC_per_cm2": {"r²SCAN+rVV10": 130.3, "r²SCAN": 130.0, "PBEsol": 129.6, "LDA": 131.5}, "steepest_slope_as_a_field_there_and_back_MV_per_cm": {"r²SCAN+rVV10": [37.0, 36.8], "r²SCAN": [37.1, 37.0], "PBEsol": [33.7, 33.6], "LDA": [35.0, 34.9]}, "reversed_state's_energy_meV_per_formula_unit": {"r²SCAN+rVV10": -7.9, "r²SCAN": -7.7, "PBEsol": -7.6, "LDA": -8.0}, "r²SCAN+rVV10": {"anions'_mean_travel_against_the_cations_A": 1.242, "effective_charge_of_an_anion_over_that_travel_e": -2.91, "images": {"charge_switched_uC_per_cm2": [0.0, 4.8, 16.3, 37.2, 64.1, 95.5, 128.8, 161.9, 193.7, 221.5, 243.0, 255.1, 260.6], "energy_meV_per_formula_unit": [0.0, 11.5, 56.5, 154.1, 287.1, 402.1, 445.3, 403.4, 289.7, 154.1, 53.0, 4.8, -7.9], "largest_force_left_eV_per_A": 0.05}}, "top": {"r²SCAN+rVV10": {"a_A": 3.156, "c_A": 4.809, "c_over_a": 1.524, "mean_u": 0.4991, "least_and_most_buckling_of_a_column_A": [-0.02, 0.02], "volume_per_cation_site_A3": 20.74, "by_element": {"Al": {"coordination": 3.3, "bond_A": 1.802, "bader_charge_e": 2.51}, "Zn": {"coordination": 3.1, "bond_A": 1.894, "bader_charge_e": 1.08}, "Zr": {"coordination": 3.9, "bond_A": 2.017, "bader_charge_e": 2.29}, "N": {"coordination": 3.2, "bond_A": 1.84, "bader_charge_e": -2.24}}, "mean_stress_in_the_plane_GPa": -34.2}, "gap_eV": {"r²SCAN+rVV10": 1.44, "HSE06": 2.21}}}}, "lowest_free_path_found": {"search": "PET-MAD relaxed 10 paths, towards 1 reversed state. The one that was kept, by its r²SCAN+rVV10 top, began as the route by the layered hexagonal structure, taken by single columns. It has 19 high summits in PET-MAD, of which r²SCAN+rVV10 refined 1.", "barrier_meV_per_formula_unit": {"r²SCAN+rVV10": 69.5, "r²SCAN": 65.9, "PBEsol": 68.7, "LDA": 71.7, "HSE06": 65.7}, "r²SCAN+rVV10": {"barrier_eV_per_cell": 3.34, "barrier_over_the_lowest_uniform_one": 0.16, "columns_at_the_top": {"under a fifth of the way": 4, "on their way": 1, "over four fifths of the way": 19}}, "top": {"r²SCAN+rVV10": {"a_A": 3.156, "c_A": 5.22, "c_over_a": 1.654, "mean_u": 0.5763, "least_and_most_buckling_of_a_column_A": [-0.76, 0.73], "volume_per_cation_site_A3": 22.51, "by_element": {"Al": {"coordination": 3.9, "bond_A": 1.872, "bader_charge_e": 2.5}, "Zn": {"coordination": 3.8, "bond_A": 2.013, "bader_charge_e": 1.08}, "Zr": {"coordination": 3.9, "bond_A": 2.051, "bader_charge_e": 2.29}, "N": {"coordination": 3.7, "bond_A": 1.912, "bader_charge_e": -2.23}}, "mean_stress_in_the_plane_GPa": -8.2}, "gap_eV": {"r²SCAN+rVV10": 1.99, "HSE06": 2.83}}}, "changes": {"from": "AlN with Zn on 16.7% of the cation sites and Zr on 16.7% of the cation sites, as a (0001) film at 0% biaxial strain", "the barrier to uniform reversal by the layered hexagonal structure, in meV per formula unit": {"r²SCAN+rVV10": 132.1, "r²SCAN": 127.6, "PBEsol": 131.1, "LDA": 137.0, "HSE06": 130.5, "methods_agree_on_the_sign": "yes"}, "the barrier on the lowest free path found, in meV per formula unit": {"r²SCAN+rVV10": -3.8, "r²SCAN": -5.2, "PBEsol": -0.2, "LDA": 1.2, "HSE06": -5.4, "methods_agree_on_the_sign": "too close to tell"}, "the polarisation that reverses by the layered hexagonal structure, in μC/cm²": {"r²SCAN+rVV10": 11.3, "r²SCAN": 11.0, "PBEsol": 11.8, "LDA": 12.3, "methods_agree_on_the_sign": "yes"}}, "r²SCAN+rVV10_structure_at_the_top_by_the_layered_hexagonal_structure": {"cell_A": [[9.468, 0.0, 0.0], [0.0, 10.933, 0.0], [0.0, 0.0, 9.618]], "fractional_positions": {"Al": "0.9893 0.0165 0.9854; 0.1632 0.2440 0.9461; 0.9963 0.1666 0.2275; 0.9838 0.0051 0.4562; 0.1581 0.2447 0.4925; 0.9942 0.1632 0.7129; 0.1633 0.4138 0.7141; 0.0058 0.6833 0.2110; 0.1661 0.9353 0.2246; 0.9960 0.5022 0.4712; 0.9983 0.6707 0.7254; 0.1590 0.9343 0.7156; 0.3272 0.1718 0.2332; 0.5022 0.3999 0.2223; 0.5051 0.2434 0.4856; 0.3420 0.4920 0.9618; 0.5056 0.7422 0.9325; 0.4940 0.9262 0.2507; 0.5132 0.7473 0.5002; 0.4982 0.9175 0.6965; 0.8284 0.2451 0.9434; 0.6606 0.1548 0.2303; 0.6712 0.9928 0.4761; 0.8270 0.2467 0.4955; 0.6673 0.1550 0.7117; 0.8399 0.4154 0.7127; 0.6659 0.4973 0.9369; 0.8279 0.9247 0.1934; 0.6726 0.5017 0.5007; 0.8328 0.7557 0.4847; 0.6788 0.6695 0.7259; 0.8299 0.9202 0.7523", "Zn": "0.1600 0.4083 0.2224; 0.3394 0.0048 0.9735; 0.3364 0.0156 0.4732; 0.3288 0.1599 0.7153; 0.5037 0.4131 0.7205; 0.3335 0.6645 0.7159; 0.6435 0.9872 0.9723; 0.8326 0.7563 0.9585", "Zr": "0.0066 0.4970 0.9718; 0.1862 0.7720 0.9511; 0.1703 0.7626 0.4817; 0.4978 0.2421 0.9513; 0.3406 0.6620 0.2136; 0.3390 0.4828 0.4761; 0.8326 0.4077 0.2323; 0.6767 0.6722 0.2046", "N": "0.9932 0.0056 0.2138; 0.1551 0.2430 0.2246; 0.9904 0.1667 0.4823; 0.1440 0.4102 0.4969; 0.9912 0.0019 0.7267; 0.1554 0.2486 0.7131; 0.9944 0.1777 0.9576; 0.1850 0.4080 0.9384; 0.0046 0.5202 0.2083; 0.1655 0.7674 0.2167; 0.9933 0.6632 0.4792; 0.1535 0.9369 0.4567; 0.9981 0.5040 0.7341; 0.1615 0.7630 0.7153; 0.0089 0.6771 0.9571; 0.1526 0.9408 0.9822; 0.3337 0.0063 0.2334; 0.5034 0.2392 0.2137; 0.3316 0.1929 0.4495; 0.5285 0.4046 0.4560; 0.3310 0.9895 0.7119; 0.5063 0.2416 0.7230; 0.3163 0.1704 0.9984; 0.5071 0.4240 0.9838; 0.3386 0.4803 0.2333; 0.5065 0.7663 0.2211; 0.3522 0.6672 0.4486; 0.5037 0.9096 0.4803; 0.3297 0.4945 0.7010; 0.5117 0.7468 0.7111; 0.3521 0.6526 0.9852; 0.4830 0.8946 0.9656; 0.6644 0.9946 0.2454; 0.8254 0.2308 0.2240; 0.6672 0.1604 0.4821; 0.8351 0.4149 0.4708; 0.6676 0.9924 0.7021; 0.8286 0.2517 0.7134; 0.6791 0.1545 0.9582; 0.8206 0.4077 0.9720; 0.6553 0.4927 0.2191; 0.8509 0.7653 0.2356; 0.6738 0.6630 0.4669; 0.8346 0.9148 0.4689; 0.6798 0.5039 0.7173; 0.8372 0.7557 0.7085; 0.6674 0.6593 0.9631; 0.8329 0.9252 0.9754"}}, "run_times": ["one route's r²SCAN+rVV10 relaxations and elastic bands in our DFT code, with starts and steps from PET-MAD (96 atoms): 1,014 s on 8 vCPUs (AMD EPYC 9755).", "a search for paths with PET-MAD, and its r²SCAN+rVV10 saddles in our DFT code, 2 runs (96 atoms): 2,455 to 6,394 s each on 16 vCPUs (Intel Xeon 6975P-C).", "r²SCAN+rVV10 single points in our DFT code, with a search for lower electronic states and Bader charges (96 atoms): 581 s on 8 vCPUs (AMD EPYC 9755).", "the phases, bands and saddle relaxed again in r²SCAN, in our DFT code, with steps from PET-MAD (96 atoms): 431 s on 8 vCPUs (AMD EPYC 9755).", "r²SCAN single points in our DFT code, with a search for lower electronic states (96 atoms): 297 s on 8 vCPUs (AMD EPYC 9755).", "the phases, bands and saddle relaxed again in PBEsol, in our DFT code, with steps from PET-MAD (96 atoms): 467 s on 8 vCPUs (AMD EPYC 9755).", "PBEsol single points in our DFT code, with a search for lower electronic states (96 atoms): 46 s on 8 vCPUs (AMD EPYC 9755).", "the phases, bands and saddle relaxed again in LDA, in our DFT code, with steps from PET-MAD (96 atoms): 698 s on 8 vCPUs (AMD EPYC 9755).", "LDA single points in our DFT code, with a search for lower electronic states (96 atoms): 53 s on 8 vCPUs (AMD EPYC 9755).", "HSE06 single points in our DFT code, with a search for lower electronic states (96 atoms): 27 s on one H100.", "r²SCAN+rVV10 single points in our DFT code, with a search for lower electronic states and Berry phases (96 atoms): 531 s on 8 vCPUs (AMD EPYC 9755).", "r²SCAN single points in our DFT code, with a search for lower electronic states and Berry phases (96 atoms): 519 s on 8 vCPUs (AMD EPYC 9755).", "PBEsol single points in our DFT code, with a search for lower electronic states and Berry phases (96 atoms): 100 s on 8 vCPUs (AMD EPYC 9755).", "LDA single points in our DFT code, with a search for lower electronic states and Berry phases (96 atoms): 109 s on 8 vCPUs (AMD EPYC 9755)."]}